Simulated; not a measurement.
{"formula": "Sr3AlAs3", "space_group": "Cmce", "property": "pair of antisites", "of": {"defect": "Al and Sr on each other's sites", "charge": 0}, "method": {"name": "r²SCAN+rVV10 supercell, relaxed in a fixed cell", "program": "dft", "known_error": "It wasn't checked against measurement; in our tests larger cells changed it by up to 0.52 eV, and may change it by more where the two atoms aren't neighbours or leave their sites."}, "notes": ["Two nearby atoms of unlike elements, from among Al, As and Sr, were exchanged in a supercell of 84 atoms that repeats every 12.7 Å, and all atoms were relaxed in the fixed cell.", "Only the neutral defect was calculated, though in a crystal with a gap a charged one may cost less.", "An element's sites are numbered in the order in which the structure lists them.", "The remaining notes are on the crystal's structure and ground state.", "The gap in r²SCAN+rVV10 is typically 20 to 30% too narrow, by our tests."], "caution": "The crystal's structure or ground state is in some doubt; see the notes after the results.", "structure": {"cell": {"a": 19.129, "b": 6.564, "c": 12.688}, "sites": [["Sr", "8f", 0, 0.174, 0.1512], ["Sr", "16g", 0.1769, 0.1877, 0.8687], ["Al", "8d", 0.4153, 0, 0], ["As", "8f", 0, 0.2096, 0.3976], ["As", "16g", 0.1586, 0.2042, 0.6201]], "relaxed_in": "r²SCAN+rVV10", "starting_structure": "a measured one from the Crystallography Open Database"}, "values": {"energy_to_exchange_two_nearby_atoms_eV": 3.39}, "ground_state": {"method": "r²SCAN+rVV10", "program": "dft", "energy_above_hull_meV_per_atom": 0, "magnetic_order": "none"}, "notes_on_the_results": {"notes": ["The cheapest pair that stays exchanged is Al–Sr2 (5.15 Å), whose exchange takes 3.39 eV.", "The mean distance to the atoms that were nearest to each site goes from 2.48 to 2.90 Å with Sr on Al's site (4 As) and from 3.27 to 3.19 Å with Al on Sr2's site (1 Al and 6 As, which end at 2.46 to 4.34 Å). Those atoms are each site's nearest before the swap, and needn't be so afterwards. The distances that shorten by 0.4 Å or more, to under 3.6 Å, are 1 Al–As from 3.18 to 2.46 Å, 2 Al–As from 3.17 to 2.62 Å and 1 Al–As from 3.29 to 2.62 Å. In all, 1 Al, 1 Sr and 2 As move by 0.6 to 1.2 Å.", "The crystal's gap in r²SCAN+rVV10 is 1.27 eV, and the swap leaves no level deep in it, and no free electrons or holes.", "A learned potential (PET-OMat) gave DFT its first guesses. It also pushed the atoms around this pair to look for other minima, and the lowest that it reached in that way led DFT to a higher form. Also relaxed: Al–Sr2 (5.12 Å) from its first guess, 0.13 eV higher; Al–Sr2 (5.15 Å) from a pushed guess, 0.18 eV higher; Al–Sr2 (5.12 Å) from a pushed guess, 0.48 eV higher; Al–Sr2 (5.66 Å) from a pushed guess, 0.71 eV higher; Al–Sr2 (5.66 Å) from its first guess, 0.74 eV higher; Al–Sr2 (5.01 Å), 0.74 eV higher; Al–Sr1 (3.30 Å), 0.88 eV higher; As1–Sr2 (3.47 Å), 1.40 eV higher; Al–As1 (2.49 Å), 1.41 eV higher; Al–As2 (2.47 Å), 1.52 eV higher. Al–Sr2 (3.18 Å), As2–Sr2 (3.15 Å), As2–Sr2 (3.41 Å), As2–Sr2 (3.18 Å), As2–Sr2 (3.29 Å), As2–Sr1 (3.16 Å), As2–Sr2 (3.20 Å), As1–Sr1 (3.13 Å), As1–Sr1 (3.11 Å), As1–Sr1 (3.31 Å) and As2–Sr2 (5.17 Å) don't count, since on relaxing one of the two atoms goes back to its own site. But the exchange of Al–Sr2 (3.18 Å) then leaves another defect, with an atom of Al 4.5 Å from the nearest Al site. That takes only about 2.9 eV, on the relaxation's k-points and with no further check, so the crystal may disorder more easily than its swap suggests. Further pairs were relaxed only with that potential, which puts As2–Sr2 (5.47 Å), As1–Sr2 (5.66 Å), As2–Sr1 (5.53 Å) and 4 more higher, though it can misrank them, but can't rule out As2–Sr2 (5.60 Å) and As1–Sr2 (5.45 Å).", "The remaining notes are on the crystal's structure and ground state.", "Learned potentials relaxed some other structures of this formula and put them higher, and DFT didn't calculate them, so one may still be lower."]}, "run_times": {"this_property": ["The learned potential PET-OMat, relaxations of a supercell with an antisite pair, 2 runs (84 atoms): 1.8 min (15 defect positions) and 2.0 min (13 defect positions) on 16 vCPUs (AMD EPYC).", "r²SCAN+rVV10 relaxation in a fixed cell, 25 runs (84 atoms, 2 k-points): from 27 s (4 steps) to 3.0 min (spin-polarised, 9 steps) on 16 vCPUs (AMD EPYC), summing to 33 min.", "r²SCAN+rVV10 single point, 48 runs: from 12 s (28 atoms, 24 k-points) to 72 s (84 atoms, 2 k-points, spin-polarised) on 16 vCPUs (AMD EPYC), summing to 36 min.", "r²SCAN+rVV10 single point (28 atoms, 6 k-points): 21 s on 4 vCPUs (AMD EPYC).", "Together these used 19 vCPU-hours.", "Its runs, timed or not, include those on the perfect crystal."]}}